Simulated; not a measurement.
{"formula": "Mn7(PO4)6", "space_group": "P-1", "property": "band gap", "method": {"name": "HSE06, without phonons or spin–orbit coupling", "program": "dft", "known_error": "In our tests on 44 magnetic insulators of 3d metals, HSE06 missed the measured gap, mostly an edge of absorption, by 0.7 eV on average, and was usually too wide."}, "notes": ["The least direct gap is taken within one spin.", "HSE06's band edges were sought on its k-mesh, at points where the ground state's bands lie at or near their edges, and where its own levels pointed to a narrower gap. So a place that symmetry doesn't fix is usually taken from those bands, and is only rough.", "HSE06 can hold up moments and open a false gap in a compound that is really a metal, as many with one d electron or a mixed valence are.", "Coordinates of k are in the reciprocal axes of the conventional cell.", "The remaining notes are on the crystal's structure and ground state.", "r²SCAN+U can choose the wrong magnetic order, or give one to a crystal that really has none."], "caution": "The crystal's structure or ground state is in some doubt; see the notes after the results.", "structure": {"cell": {"a": 6.337, "b": 8.335, "c": 9.147, "alpha": 100.45, "beta": 108.38, "gamma": 103.17}, "sites": [["Mn", "1a", 0, 0, 0], ["Mn", "2i", 0.0631, 0.7544, 0.5441], ["Mn", "2i", 0.269, 0.8007, 0.2547], ["Mn", "2i", 0.3659, 0.4457, 0.1069], ["P", "2i", 0.1092, 0.6115, 0.8518], ["P", "2i", 0.2376, 0.1642, 0.7733], ["P", "2i", 0.392, 0.2248, 0.3654], ["O", "2i", 0.0186, 0.2041, 0.6654], ["O", "2i", 0.1019, 0.6113, 0.6836], ["O", "2i", 0.1156, 0.5217, 0.1606], ["O", "2i", 0.1454, 0.7821, 0.9625], ["O", "2i", 0.2279, 0.2009, 0.9434], ["O", "2i", 0.2246, 0.9808, 0.7142], ["O", "2i", 0.2413, 0.2571, 0.4621], ["O", "2i", 0.2731, 0.0511, 0.2376], ["O", "2i", 0.3123, 0.5347, 0.9222], ["O", "2i", 0.3678, 0.7711, 0.5135], ["O", "2i", 0.4414, 0.3689, 0.2866], ["O", "2i", 0.461, 0.2842, 0.7747]], "relaxed_in": "r²SCAN+U (U = 1.7 eV on Mn)", "starting_structure": "a calculated one from the Alexandria database"}, "values": {"band_gap_eV": 1.79, "gap_type": "indirect", "valence_top_at": "near k = (−0.52, 0.3, 0.4)", "conduction_bottom_at": "Γ", "least_direct_gap_eV": 2.01, "least_direct_gap_at": "near k = (0.01, 0.1, 0.07)", "sizes_of_the_largest_moments_within_atomic_spheres_μB": {"Mn": 4.33}}, "ground_state": {"method": "r²SCAN+U", "program": "dft", "energy_above_hull_meV_per_atom": 5, "band_gap_eV": 0.53, "magnetic_order": "ferrimagnetic", "kind_of_order_is_decided_in_this_method": false}, "notes_on_the_results": {"notes": ["Both edges belong to the majority spin.", "The remaining notes are on the crystal's structure and ground state.", "The magnetic order is undecided, since the lowest states are too close to rank with confidence.", "The gap depends on the order: in r²SCAN+U and on the same k-points, another state, with opposed spins and no net moment, has a gap that is 0.31 eV wider."]}, "run_times": {"this_property": ["HSE06 single point with band energies (37 atoms, 18 k-points, bands at 8 k-points, spin-polarised): 1.8 min on 16 vCPUs (AMD EPYC)."]}}